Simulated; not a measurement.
{"formula": "SrCuAu4Al2", "space_group": "R-3m", "property": "optical response and colour of a metal", "method": {"name": "r²SCAN", "program": "dft", "known_error": "In our tests on 21 metals, its reflectance near 633 nm missed the measured one by 4 percentage points in the median, but by 19 to 28 in copper, TiN and AuAl₂, and in an earlier test by 38 in VN."}, "notes": ["The spectrum is that of independent particles, without local fields or spin–orbit coupling. The free electrons' damping isn't calculated, but taken as 0.1 eV. The transitions between bands are smeared by 0.1 eV, and their lifetimes, which would smooth peaks and dips, are left out.", "A reflectance is a flat surface's at normal incidence, and the colour is that of its mirror reflection in daylight. They and ε are means over polarisations. The film is free-standing and has that mean ε, and the sunlight is AM1.5G. The sphere is far smaller than the wavelength, and a value for a range is a mean over photon energy.", "r²SCAN puts the filled d bands of Au too high, so any transitions from them begin too low, in a true metal by some tenths of an eV.", "The lowest plasmon is taken as the first energy at which ε₁ rises through zero with an ε₂ under 2, or under 5 if that zero is sharp. The strongest peak of energy loss can lie far higher. Over 8 eV ε₁ often grazes zero, so the plasmon can be many eV wide, and another zero could have counted. Its energy hasn't been tested against measurement."], "structure": {"cell": {"a": 4.361, "c": 28.256}, "sites": [["Sr", "3a", 0, 0, 0], ["Cu", "3b", 0, 0, 0.5], ["Au", "6c", 0, 0, 0.1362], ["Au", "6c", 0, 0, 0.4066], ["Al", "6c", 0, 0, 0.2342]], "relaxed_in": "r²SCAN", "starting_structure": "a calculated one from the Alexandria database"}, "values": {"unscreened_plasma_energy_of_free_electrons_eV": 5.74, "least_unscreened_plasma_energy_over_polarisations_eV": 2.93, "polarisation_of_plasmon_and_onset": "across c", "lowest_plasmon_eV": 11.9, "interband_onset_eV": null, "reflectance_percent": {"450 nm": 60, "550 nm": 76, "633 nm": 76, "650 nm": 77}, "permittivity_at_633_nm": {"ε1": -11, "ε2": 18}, "interband_ε2": {"0.5 eV": 66, "0.75 eV": 35, "1 eV": 27, "1.25 eV": 33, "1.5 eV": 26, "2 eV": 18, "3 eV": 6.9, "5 eV": 4.1}, "plasmonic_quality_−ε1/ε2_at_633_nm": 0.6, "colour_CIELAB": {"L*": 89, "a*": -4, "b*": 12, "C*": 13}, "sunlight_absorbed_by_an_opaque_piece_percent": 28, "daylight_through_a_10_nm_film_percent": 26, "width_of_hyperbolic_range_eV": 0.37, "absorption_of_a_small_sphere_in_water_um2_per_um3": {"400 to 700 nm": 24, "700 to 1350 nm": 2.4}, "mean_interband_ε2_from_800_to_2500_nm": 34}, "ground_state": {"method": "r²SCAN", "program": "dft", "energy_above_hull_meV_per_atom": 89, "magnetic_order": "none"}, "notes_on_the_results": {"notes": ["The free electrons' plasma energy is 5.74 eV (6.7 across c and 2.9 along c). The plasmon is given for light polarised across c, where the crystal conducts best. That polarisation's ε₁ first rises through zero at 7.72 eV, but with an ε₂ of 2.6 that is too damped to count as a plasmon. With such a loss a zero counts only if its width is under a fifth of its energy, and this one's width is 3.63 eV. The lowest zero that is sharp, or has little loss, is the plasmon at 11.90 eV.", "For light polarised across c, the ε₂ of the transitions between bands is already over 1 at 0.3 eV, the lowest energy that is looked at, so no onset is given. A clear window, in which it stays under 1 just above the plasmon, is looked for only where the plasmon lies under 5 eV.", "At 633 nm, by axis, ε is −16 + 7.7i across c and 0.24 + 39i along c. Depending on the polarisation, it reflects 82% across c and 64% along c, a contrast of 19 points by the unrounded values.", "Between 0.5 and 5 eV, a small sphere of it in water absorbs with its most prominent peak at 4.47 eV, where its cross-section for each volume is 115 μm² per μm³ and ε is −2.3 + 3.6i. The sphere's plasmon needs ε₁ near −3.5 and a small ε₂.", "From 0.84 eV to 1.21 eV the crystal is hyperbolic: ε₁ is negative for one polarisation and positive for another, and in both larger in size than ε₂. The loss matters least at 1.03 eV, where ε is −48 + 34i across c and 28 + 20i along c. Its lower end is set by the positive ε₁, and just beyond it ε is 20 + 20i along c. Its upper end is set by the positive ε₁, and just beyond it ε is 35 + 35i along c."]}, "run_times": {"this_property": ["r²SCAN single point with independent-particle optics (8 atoms, 400 k-points, 108 bands, k·p interpolation between the k-points): 91 s on 4 vCPUs (Intel Xeon)."]}}